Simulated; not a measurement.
{"formula": "Pb3BiV3O12", "space_group": "Cc", "property": "relaxed structure and ground state", "method": {"name": "PBE0", "program": "dft", "in_general": "The crystal is relaxed with density functional theory in a plane-wave PAW code, using PBE0, a hybrid functional with a quarter of exact exchange, with spin. DFT starts from a learned potential's guess (PET-MAD or PET-OMat) where that lies near the starting structure, and from the starting structure too where the guess goes far. A few collinear magnetic orders are tried wherever a moment survives, and the relaxation keeps the starting symmetry unless such an order lowers it. All this is at 0 K, for perfectly ordered crystals, without zero-point energy, spin–orbit coupling, a Hubbard U or long-range dispersion forces. Here r²SCAN relaxes each crystal first and searches its magnetic orders. PBE0 then relaxes it again on a coarser k-mesh, and its energy is corrected to the usual mesh by the change that r²SCAN shows between the two. In HSE06, where we tested it, that leaves an error of about 2 meV per atom in an insulator, and up to 20 in a metal. Where both functionals give a crystal no moments and a gap of over 0.15 eV, and r²SCAN shows that the coarser mesh displaces its structure, that is corrected in the same way.", "caveats": ["Here k is in the reciprocal axes of the conventional cell. PBE0 is meant for wide gaps. In our tests, those that it put under 5 eV were 0.5 eV too wide on average, though ZnO's and AgCl's were a little too narrow.", "Spin–orbit coupling, which is left out, may narrow this gap. In our tests on 266 insulators with bismuth, pooled over methods from PBE and r²SCAN to hybrids and G₀W₀, it took 0.45 eV off the gap in the median, and up to 1.7.", "The real crystal is cubic, with Pb and Bi mixed on one site. This is an ordered model of it."]}, "values": {"volume_Å3_per_atom": 16.9, "density_g_per_cm3": 6.08, "band_gap_eV": 4.58, "least_direct_gap_eV": 4.71, "magnetic_order": "none"}, "structure": {"cell": {"a": 10.878, "b": 15.389, "c": 9.404, "beta": 125.32}, "sites": [["Pb", "4a", 0, 0.0001, 0], ["Pb", "4a", 0.0864, 0.4174, 0.339], ["Pb", "4a", 0.089, 0.25, 0.6708], ["Bi", "4a", 0.3429, 0.1607, 0.3399], ["V", "4a", 0.2533, 0.3721, 0.0921], ["V", "4a", 0.315, 0.0626, 0.9633], ["V", "4a", 0.4433, 0.3099, 0.7068], ["O", "4a", 0.0493, 0.1176, 0.1831], ["O", "4a", 0.0702, 0.3477, 0.9182], ["O", "4a", 0.153, 0.079, 0.7685], ["O", "4a", 0.2562, 0.3282, 0.5649], ["O", "4a", 0.2602, 0.404, 0.2678], ["O", "4a", 0.2857, 0.077, 0.1235], ["O", "4a", 0.3147, 0.4549, 0.0318], ["O", "4a", 0.3616, 0.2818, 0.1454], ["O", "4a", 0.3812, 0.0416, 0.4798], ["O", "4a", 0.4437, 0.1325, 0.9879], ["O", "4a", 0.4792, 0.2078, 0.6663], ["O", "4a", 0.4883, 0.3198, 0.9108]], "relaxed_in": "PBE0", "starting_structure": "a calculated one from the Materials Project", "before_relaxation": {"space_group": "Cc", "cell": {"a": 11.003, "b": 15.57, "c": 9.503, "beta": 125.3}, "sites": [["Pb", "4a", 0, 0.0002, 0], ["Pb", "4a", 0.0864, 0.4191, 0.3472], ["Pb", "4a", 0.0964, 0.2487, 0.6815], ["Bi", "4a", 0.3428, 0.1626, 0.3451], ["V", "4a", 0.2538, 0.3735, 0.096], ["V", "4a", 0.3171, 0.0626, 0.9686], ["V", "4a", 0.4443, 0.3114, 0.7163], ["O", "4a", 0.055, 0.116, 0.1949], ["O", "4a", 0.0702, 0.3467, 0.9161], ["O", "4a", 0.1553, 0.0787, 0.7672], ["O", "4a", 0.2532, 0.3279, 0.5711], ["O", "4a", 0.2575, 0.405, 0.2728], ["O", "4a", 0.2792, 0.0784, 0.1244], ["O", "4a", 0.314, 0.4598, 0.0364], ["O", "4a", 0.3662, 0.2824, 0.1552], ["O", "4a", 0.3874, 0.0427, 0.491], ["O", "4a", 0.4486, 0.1339, 0.9962], ["O", "4a", 0.4806, 0.208, 0.675], ["O", "4a", 0.4862, 0.3248, 0.9222]]}}, "notes_on_the_results": {"notes": ["Relaxed Pb₃BiV₃O₁₂: space group Cc, 38 atoms in the primitive cell, 16.90 Å³ per atom, 6.08 g/cm³", "Neighbours: Pb1 has 6 O at 2.31 to 2.88 Å. Pb2 and Pb3 have 6 O (3 at 2.29 to 2.39 and 3 at 2.73 to 2.88 Å). Bi has 6 O (3 at 2.14 to 2.17 and 3 at 2.62 to 2.71 Å) [BiO₃ trigonal pyramid]. V1, V2 and V3 have 4 O at 1.67 to 1.74 Å [VO₄ tetrahedron]. O1, O8 and O11 have 1 V at 1.70 to 1.71 Å, 1 Pb at 2.34 to 2.39 Å and 1 Bi at 2.62 to 2.71 Å. O2, O6 and O9 have 1 V at 1.73 to 1.74 Å, 1 Bi at 2.14 to 2.17 Å (V–O–Bi 143 to 144°) and 1 Pb at 2.84 to 2.88 Å. O3, O4, O5, O7, O10 and O12 have 1 V at 1.67 to 1.69 Å and 2 Pb (1 at 2.29 to 2.40 and 1 at 2.68 to 2.88 Å). The shortest Bi–V distance is 3.68 Å and Pb–V 3.73 Å.", "Formation energy: −1.987 eV per atom, from fcc Pb (space group Fm-3m), rhombohedral Bi (space group R-3m), bcc V (space group Im-3m) and O₂ molecules.", "Magnetism: no moments.", "r²SCAN had relaxed the crystal to 16.52 Å³ per atom.", "Band gap (PBE0): 4.58 eV, indirect, from the zone-boundary point k = (1, 0, −0.5) to a point near k = (0, 0.5, 0). The least direct gap is 4.71 eV, at a point near k = (0.02, 1, −0.42). Spin–orbit coupling, which is left out, may narrow this gap. In our tests on 266 insulators with bismuth, pooled over methods from PBE and r²SCAN to hybrids and G₀W₀, it took 0.45 eV off the gap in the median, and up to 1.7. On this structure r²SCAN's gap is 3.00 eV, and its least direct gap is 3.11 eV. Here k is in the reciprocal axes of the conventional cell. PBE0 is meant for wide gaps. In our tests, those that it put under 5 eV were 0.5 eV too wide on average, though ZnO's and AgCl's were a little too narrow."]}, "run_times": {"this_calculation": ["The learned potential PET-OMat, first guess at the structure, which DFT may not use (38 atoms): 11 s on 4 vCPUs (AMD EPYC).", "r²SCAN single point, 3 runs (38 atoms): from 22 s (4×4×4 k-mesh) to 32 s (3×3×3 k-mesh, spin-polarised) on 16 vCPUs (AMD EPYC), summing to 80 s.", "r²SCAN single point (38 atoms, 2×2×2 k-mesh): 19 s on 4 vCPUs (AMD EPYC).", "r²SCAN relaxation (38 atoms, 3×3×3 k-mesh, 8 steps): 32 s on 16 vCPUs (AMD EPYC).", "PBE0 relaxation (38 atoms, 2×2×2 k-mesh, 8 steps): 85 s on 16 vCPUs (AMD EPYC).", "r²SCAN single point with band energies, 3 runs (38 atoms, 3×3×3 k-mesh): from 17 s (bands at 13 k-points) to 77 s (bands at 61 k-points) on 16 vCPUs (AMD EPYC), summing to 1.9 min.", "PBE0 single point with band energies (38 atoms, 8 k-points, bands at 4 k-points): 98 s on 16 vCPUs (AMD EPYC).", "Together these used 1.8 vCPU-hours."]}}